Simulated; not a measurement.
{"material": "amorphous Zr₀.₉Ta₀.₁O₂.₀₅ on 4H-SiC", "family": "amorphous insulators on GaN and silicon carbide", "design": {"channel": "4H-SiC", "host": "Zr", "guest": "Ta", "share": 0.1, "nitrogen": 0}, "what": "one cell of amorphous Zr₀.₉Ta₀.₁O₂.₀₅", "formula": "Ta4Zr31O72", "method": "Quenched from the melt with the learned potential PET-MAD, which also gave the vibrations, and relaxed with its cell in r²SCAN (our DFT code). The gap with vibrations is from one snapshot, so its difference from the gap at rest is noisy. A gap is at Γ. It passes over one filled level for every 20 anions, and up to as many empty ones that are spread over fewer than ten atoms. The optical permittivity is from r²SCAN in VASP.", "check_against_measurements": {"summary": "Barriers for holes were compared with 18 photoemission values from three groups, mostly of simple oxides on GaN. A change of insulator within one group's values was 0.63 eV off, against 1.03 eV for predicting no change, but among the metal oxides alone it was hardly better than predicting no change. Barriers for electrons failed the same check (1.6 eV off, no better than no change), and oxynitrides, the interface's own dipole and the other properties are unchecked.", "properties": {"barrier for holes": {"bar": "missed, with an error in a change of 0.63 eV, where 0.5 was allowed and predicting no change gives 1.03", "least_change_taken_as_resolved": "0.65 eV"}}, "failed": {"barrier for electrons": "an error in a change of 1.63 eV, against a bar of 0.50 and 1.60 for predicting no change"}}, "known_limit": "Against 12 measured cases on GaN and SiC, ten of this method's conduction edges were within about 0.8 eV, as often high as low. MgO's was about 3 eV too low, and that of an oxide of Al and Ti 1.5 eV too high. So a change in the barrier for electrons between insulators was no better than predicting none.", "caveats": ["By our own rule, a cell is partly crystallised if its cations' strongest Bragg peak is over half a perfect crystal's. Glassy ones have 0.15 to 0.4 of it, and some lie between.", "The hybrid's gaps of these glasses can miss those of real films by about 2 eV either way. Silica's is 9.9 eV against a measured 8.9 (Afanas'ev and Stesmans, 2000), and MgO's barriers on GaN are 2.3 eV for holes and 0.1 for electrons, against a measured 1.2 and 2.8 (Supardan and colleagues, 2019)."], "quench_ps": 13.8, "partly_crystallised": false, "density_g_cm3": 5.773, "optical_permittivity_zz": 4.549, "gap_ev": {"r2scan": 3.96, "hse06": 5.003, "dielectric_dependent_pbe0": 5.49, "dielectric_dependent_pbe0_with_vibrations": 5.074}, "cations": {"Ta": {"anions_around": 6.0, "median_bond_angstrom": 1.981}, "Zr": {"anions_around": 6.774, "median_bond_angstrom": 2.146}}, "largest_force_left_ev_angstrom": 0.029, "structure_from_learned_potential": {"lattice_angstrom": [[11.107, 0.0, 0.0], [0.0, 11.107, 0.0], [0.0, 0.0, 11.107]], "sites_fractional": [["O", 0.0084, 0.9834, 0.332], ["Zr", 0.9977, 0.7894, 0.3252], ["O", 0.048, 0.6526, 0.2022], ["O", 0.7804, 0.503, 0.465], ["Zr", 0.4173, 0.7108, 0.7699], ["Zr", 0.2195, 0.2915, 0.6435], ["Zr", 0.449, 0.5571, 0.5179], ["Zr", 0.4492, 0.2684, 0.4651], ["Zr", 0.9606, 0.4902, 0.5124], ["Zr", 0.3979, 0.002, 0.6802], ["O", 0.3604, 0.3961, 0.5623], ["O", 0.4624, 0.4991, 0.1549], ["O", 0.2145, 0.3851, 0.8046], ["O", 0.6891, 0.0296, 0.8607], ["O", 0.6432, 0.3304, 0.7937], ["O", 0.2453, 0.0659, 0.2815], ["O", 0.9651, 0.6052, 0.6593], ["Zr", 0.448, 0.692, 0.2099], ["O", 0.1638, 0.8272, 0.3965], ["O", 0.1449, 0.5658, 0.9607], ["O", 0.5407, 0.6514, 0.3773], ["O", 0.2096, 0.4071, 0.197], ["O", 0.3167, 0.9467, 0.5219], ["Zr", 0.5518, 0.4852, 0.8604], ["O", 0.8485, 0.058, 0.1159], ["O", 0.0619, 0.2048, 0.2053], ["O", 0.2268, 0.8351, 0.9615], ["O", 0.8218, 0.2105, 0.309], ["O", 0.4358, 0.0226, 0.0025], ["O", 0.5552, 0.4252, 0.4273], ["O", 0.3884, 0.5767, 0.9001], ["O", 0.4494, 0.7962, 0.0529], ["Zr", 0.7158, 0.9453, 0.5103], ["Zr", 0.1683, 0.0112, 0.4304], ["Zr", 0.6513, 0.1569, 0.7258], ["O", 0.639, 0.6935, 0.1715], ["O", 0.7199, 0.9727, 0.3348], ["O", 0.8141, 0.7204, 0.3209], ["O", 0.4054, 0.2294, 0.1286], ["Zr", 0.9493, 0.1629, 0.6376], ["O", 0.0454, 0.6348, 0.4354], ["Zr", 0.1127, 0.555, 0.7736], ["O", 0.6783, 0.2157, 0.0712], ["O", 0.5922, 0.6863, 0.8909], ["O", 0.965, 0.992, 0.754], ["O", 0.8996, 0.6589, 0.9867], ["O", 0.0045, 0.4314, 0.3316], ["Zr", 0.1451, 0.9225, 0.8206], ["Ta", 0.7003, 0.1141, 0.2036], ["O", 0.0087, 0.9189, 0.9698], ["O", 0.2622, 0.0716, 0.808], ["Zr", 0.068, 0.7381, 0.0311], ["Zr", 0.3124, 0.9179, 0.1144], ["O", 0.6691, 0.4452, 0.0058], ["O", 0.5886, 0.2204, 0.2985], ["Zr", 0.7478, 0.8398, 0.1847], ["Zr", 0.9526, 0.7881, 0.6627], ["O", 0.2221, 0.0836, 0.0673], ["Zr", 0.8668, 0.0306, 0.908], ["O", 0.1085, 0.4209, 0.5902], ["O", 0.7544, 0.5357, 0.813], ["Zr", 0.7234, 0.3238, 0.4317], ["Zr", 0.8001, 0.3764, 0.889], ["O", 0.3809, 0.8437, 0.2655], ["O", 0.9755, 0.4199, 0.8258], ["O", 0.1032, 0.1522, 0.5387], ["Zr", 0.6967, 0.5851, 0.3182], ["Zr", 0.9271, 0.3256, 0.213], ["O", 0.3161, 0.2708, 0.3471], ["O", 0.4347, 0.7356, 0.5823], ["Ta", 0.2463, 0.2264, 0.1969], ["O", 0.2513, 0.6274, 0.6816], ["O", 0.4802, 0.1453, 0.7918], ["O", 0.5113, 0.5553, 0.6947], ["Zr", 0.5613, 0.3518, 0.1306], ["Zr", 0.1654, 0.5549, 0.2973], ["O", 0.5718, 0.0026, 0.6063], ["Ta", 0.069, 0.2969, 0.9108], ["Zr", 0.2995, 0.4853, 0.0334], ["Zr", 0.2536, 0.7683, 0.5447], ["O", 0.8576, 0.8355, 0.517], ["O", 0.3528, 0.1688, 0.5852], ["O", 0.9245, 0.8432, 0.1616], ["O", 0.7309, 0.4182, 0.2439], ["Zr", 0.0356, 0.0194, 0.1441], ["O", 0.2761, 0.6288, 0.1577], ["O", 0.139, 0.8665, 0.1636], ["Zr", 0.5676, 0.8996, 0.9563], ["O", 0.7448, 0.8435, 0.9942], ["O", 0.2912, 0.8476, 0.7274], ["O", 0.0635, 0.7423, 0.8191], ["O", 0.2141, 0.2996, 0.0092], ["Ta", 0.7679, 0.6925, 0.8885], ["O", 0.8361, 0.2027, 0.8015], ["O", 0.9322, 0.3517, 0.032], ["O", 0.496, 0.8781, 0.7935], ["O", 0.8777, 0.3079, 0.5458], ["O", 0.0098, 0.1456, 0.9637], ["O", 0.6178, 0.2356, 0.5508], ["O", 0.1033, 0.8738, 0.6155], ["Zr", 0.3659, 0.1719, 0.9395], ["O", 0.8001, 0.7978, 0.7641], ["O", 0.7935, 0.0765, 0.595], ["O", 0.0777, 0.2185, 0.7557], ["O", 0.6199, 0.9774, 0.1366], ["O", 0.2976, 0.6095, 0.4204], ["O", 0.4494, 0.3565, 0.9564]]}, "structure_after_r2scan": {"lattice_angstrom": [[11.225, -0.069, 0.185], [-0.069, 11.002, -0.179], [0.185, -0.179, 10.961]], "sites_fractional": [["O", 0.0139, 0.9881, 0.336], ["Zr", 0.9909, 0.7958, 0.3345], ["O", 0.0456, 0.6546, 0.2062], ["O", 0.7795, 0.5074, 0.4663], ["Zr", 0.407, 0.711, 0.7744], ["Zr", 0.2159, 0.2902, 0.6376], ["Zr", 0.4447, 0.5571, 0.5193], ["Zr", 0.4491, 0.2647, 0.4615], ["Zr", 0.9554, 0.4883, 0.5195], ["Zr", 0.4028, 0.9988, 0.6755], ["O", 0.3581, 0.395, 0.5622], ["O", 0.4609, 0.4985, 0.1597], ["O", 0.2106, 0.3853, 0.8031], ["O", 0.6879, 0.0282, 0.8583], ["O", 0.6471, 0.3272, 0.7948], ["O", 0.2509, 0.0635, 0.2769], ["O", 0.9583, 0.6012, 0.6702], ["Zr", 0.4497, 0.6946, 0.2085], ["O", 0.1621, 0.8242, 0.3948], ["O", 0.1447, 0.5654, 0.9613], ["O", 0.5369, 0.6525, 0.3761], ["O", 0.212, 0.4102, 0.2026], ["O", 0.3229, 0.9434, 0.5143], ["Zr", 0.5559, 0.488, 0.8578], ["O", 0.8478, 0.0558, 0.1177], ["O", 0.0618, 0.2067, 0.2093], ["O", 0.2297, 0.8318, 0.9558], ["O", 0.8159, 0.2112, 0.3119], ["O", 0.4387, 0.0229, 0.0017], ["O", 0.5563, 0.4263, 0.43], ["O", 0.3939, 0.579, 0.9065], ["O", 0.4492, 0.7949, 0.0503], ["Zr", 0.7225, 0.9353, 0.5065], ["Zr", 0.1755, 0.0095, 0.4296], ["Zr", 0.6537, 0.1534, 0.7242], ["O", 0.6416, 0.6939, 0.1686], ["O", 0.7205, 0.9745, 0.3334], ["O", 0.8036, 0.7297, 0.3263], ["O", 0.4016, 0.233, 0.1268], ["Zr", 0.9473, 0.1622, 0.6368], ["O", 0.0375, 0.6427, 0.4486], ["Zr", 0.109, 0.5525, 0.7719], ["O", 0.6834, 0.2166, 0.0691], ["O", 0.6029, 0.6887, 0.8961], ["O", 0.9612, 0.9868, 0.753], ["O", 0.8979, 0.6587, 0.9842], ["O", 0.0048, 0.4347, 0.3349], ["Zr", 0.1448, 0.9251, 0.8215], ["Ta", 0.6973, 0.116, 0.2024], ["O", 0.0102, 0.918, 0.9711], ["O", 0.2641, 0.0724, 0.8076], ["Zr", 0.0667, 0.7384, 0.032], ["Zr", 0.3131, 0.9179, 0.1143], ["O", 0.6658, 0.4484, 0.0078], ["O", 0.5813, 0.2202, 0.2967], ["Zr", 0.7507, 0.8413, 0.1819], ["Zr", 0.961, 0.7869, 0.6567], ["O", 0.2209, 0.0835, 0.065], ["Zr", 0.8633, 0.0256, 0.9105], ["O", 0.1049, 0.423, 0.5928], ["O", 0.7545, 0.5298, 0.8099], ["Zr", 0.7201, 0.3278, 0.4373], ["Zr", 0.7995, 0.3738, 0.8938], ["O", 0.3783, 0.846, 0.2667], ["O", 0.9742, 0.4161, 0.8286], ["O", 0.1029, 0.1543, 0.5345], ["Zr", 0.6934, 0.5865, 0.318], ["Zr", 0.9255, 0.3262, 0.2169], ["O", 0.3099, 0.2702, 0.3527], ["O", 0.4348, 0.7357, 0.5836], ["Ta", 0.2437, 0.2284, 0.1997], ["O", 0.2522, 0.626, 0.6837], ["O", 0.4824, 0.1424, 0.7874], ["O", 0.5095, 0.5565, 0.6954], ["Zr", 0.5574, 0.3521, 0.1283], ["Zr", 0.1618, 0.5631, 0.3005], ["O", 0.5772, 0.9932, 0.6023], ["Ta", 0.0686, 0.2957, 0.9124], ["Zr", 0.2976, 0.4854, 0.0322], ["Zr", 0.2572, 0.7689, 0.5417], ["O", 0.8803, 0.8457, 0.5086], ["O", 0.3522, 0.1651, 0.5829], ["O", 0.9268, 0.8437, 0.1659], ["O", 0.7319, 0.4173, 0.2445], ["Zr", 0.0366, 0.0194, 0.1434], ["O", 0.2769, 0.6312, 0.1592], ["O", 0.1398, 0.8682, 0.1614], ["Zr", 0.5718, 0.8971, 0.954], ["O", 0.7548, 0.8512, 0.9866], ["O", 0.2917, 0.8504, 0.724], ["O", 0.0646, 0.7433, 0.8152], ["O", 0.2121, 0.3, 0.0081], ["Ta", 0.7741, 0.6913, 0.8805], ["O", 0.8367, 0.199, 0.8045], ["O", 0.9323, 0.352, 0.0364], ["O", 0.4938, 0.8746, 0.794], ["O", 0.8727, 0.3088, 0.551], ["O", 0.0098, 0.1429, 0.9637], ["O", 0.6129, 0.2329, 0.5501], ["O", 0.111, 0.8799, 0.6178], ["Zr", 0.3666, 0.1698, 0.9374], ["O", 0.8006, 0.7917, 0.7496], ["O", 0.7938, 0.0741, 0.5917], ["O", 0.0771, 0.214, 0.7541], ["O", 0.6198, 0.9749, 0.1368], ["O", 0.2946, 0.6096, 0.4231], ["O", 0.449, 0.3573, 0.9523]]}, "run_times": ["r²SCAN and HSE06 on the channel's crystal in our DFT code (8 atoms): 8 s on 16 vCPUs (Intel Xeon).", "melt, quench and vibrations of the glass with PET-MAD, 6 runs (107 atoms): 2,308 to 2,404 s each on 4 vCPUs (AMD EPYC).", "r²SCAN relaxation of the glass in our DFT code, 6 runs (107 atoms): 113 to 614 s each on 16 vCPUs (AMD EPYC, Intel Xeon).", "levels of the glass in our DFT code, once with HSE06 and twice with dielectric-dependent PBE0, 6 runs (107 atoms): 336 to 632 s each on 16 vCPUs (AMD EPYC, Intel Xeon).", "melt and quench of the insulator on the channel with PET-MAD, 10 runs (287 atoms): 850 to 3,251 s each on 16 vCPUs (AMD EPYC, Intel Xeon).", "r²SCAN relaxation of the stack in our DFT code, 10 runs (383 atoms): 205 to 631 s each on 16 vCPUs (AMD EPYC, Intel Xeon)."]}